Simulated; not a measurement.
{"formula": "Sm(SO4)(OH)", "space_group": "P2_1/c", "property": "orbital make-up of the electronic states", "method": {"name": "r²SCAN, with Löwdin's projections of the states", "program": "our DFT code", "known_error": "In our tests on 61 crystals, our DFT code and VASP agreed within 0.05 eV on a centre and 1 point on a share nine times in ten, but another choice of orbitals often changes a share by 10 to 60% of itself, and typically moves a centre by 0.1 eV, or by 0.3 for an early metal's d and 0.7 for a metal's p."}, "notes": ["Our DFT code projects the states on free atoms' orbitals, made orthogonal by Löwdin's method, and our own script averages over energy, so counts and shares are approximate.", "A shell's centre is the mean energy of the middle 80% of its filled states, over all its element's atoms, and its marks are the means around their 10% and 90% points. Its count includes its share of the bonds, so a formally empty shell has one too.", "What a shell has below the lowest energy that is counted, as in the 2s bands of N, O and F, is left out, so its count can be short.", "Energies are from the valence-band top, and states are counted down to −12 eV. A shell may have gaps between its marks, so its centre is a mean and needn't be a level. Weight in a distant band can pull a mark far out, and the centre too.", "The shares of the highest filled and the lowest empty state are means over any states that are degenerate with them. Those within 0.3 eV can differ, since a flatter band nearby can outweigh that state.", "The rest of the states lies in shells that aren't named, such as most elements' outer s, or in no orbital, as between the atoms. Most metals' empty p shells aren't projected on, so their neighbours' counts and shares take in part of that weight.", "The d shell of Sm is wide enough to take in part of the neighbours' states, so its weight in the filled states can be too high.", "The remaining notes are on the crystal's structure and ground state.", "Sm is calculated as trivalent, with its 4f electrons held in the core, so their moment and levels are left out. Its PAW file is pslibrary's, regenerated with an added f projector that was set by agreement with VASP.", "Sm's empty 4f level may really lie below the conduction band, and narrow the gap.", "The gap in r²SCAN is usually too narrow, unless a real 4f level lies inside it."], "structure": {"cell": {"a": 4.442, "b": 12.347, "c": 6.966, "beta": 111.25}, "sites": [["Sm", "4e", 0.165, 0.0629, 0.302], ["H", "4e", 0.2113, 0.6542, 0.9774], ["S", "4e", 0.4087, 0.1466, 0.8891], ["O", "4e", 0.1978, 0.0686, 0.9498], ["O", "4e", 0.2318, 0.2483, 0.8228], ["O", "4e", 0.2357, 0.5837, 0.0429], ["O", "4e", 0.295, 0.6655, 0.4344], ["O", "4e", 0.4757, 0.0978, 0.7152]], "relaxed_in": "r²SCAN", "starting_structure": "a measured one from the Crystallography Open Database"}, "values": {"filled_shells": {"Sm 5d": {"electrons_per_atom": 1.1, "centre_eV": -3.34, "lower_mark_eV": -7.2, "upper_mark_eV": -0.8}, "H 1s": {"electrons_per_atom": 0.3, "centre_eV": -4.7, "lower_mark_eV": -5.6, "upper_mark_eV": -3.3}, "S 3p": {"electrons_per_atom": 1.2, "centre_eV": -6.11, "lower_mark_eV": -6.7, "upper_mark_eV": -3.9}, "O 2p": {"electrons_per_atom": 4.9, "centre_eV": -2.6, "lower_mark_eV": -6.4, "upper_mark_eV": -0.4}}, "shares_within_0.3_eV_of_the_valence_band_top_percent": {"O 2p": 97, "Sm 5d": 1, "the rest": 1}, "shares_within_0.3_eV_of_the_conduction_band_bottom_percent": {"Sm 5d": 83, "O 2p": 5, "S 3p": 2, "H 1s": 1, "the rest": 10}, "shares_of_the_highest_filled_state_percent": {"O 2p": 97, "Sm 5d": 1, "the rest": 2}, "shares_of_the_lowest_empty_state_percent": {"Sm 5d": 81, "O 2p": 5, "S 3p": 1, "H 1s": 1, "the rest": 12}}, "ground_state": {"method": "r²SCAN", "program": "our DFT code", "energy_above_hull_meV_per_atom": 0, "magnetic_order_without_4f_moments": "none"}, "run_times": {"this_property": ["Our DFT code, r²SCAN single point with density of states (32 atoms, 72 k-points, 585-point k-mesh for the density of states): 63 s on 16 vCPUs (AMD EPYC)."]}}